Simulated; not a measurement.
{"formula": "K2Sc2Sb2O", "space_group": "I4/mmm", "property": "plasma frequency and Fermi velocity", "method": {"name": "r²SCAN+rVV10", "program": "The DFT code and BoltzTraP2 26.3.1", "known_error": "In our tests on 28 metals, its plasma frequencies missed the measured ones by 13% in the median and were mostly too high, most of all in the magnets Fe and FeSn, at 1.7 and 2.6 times the measured."}, "notes": ["The remaining notes are on the crystal's structure and ground state.", "The ground state's two gaps alone don't show whether spin–orbit coupling has inverted the bands."], "caution": "Some of these results are doubtful; see the notes after them.", "values": {"plasma_frequency_eV": null, "rms_fermi_velocity_1e5_m_per_s": null, "resistivity_times_mean_free_path_1e-16_ohm_m2": null}, "structure": {"cell": {"a": 4.48, "c": 17.907}, "sites": [["K", "4e", 0, 0, 0.1802], ["Sc", "4c", 0, 0.5, 0], ["Sb", "4e", 0, 0, 0.389], ["O", "2a", 0, 0, 0]], "relaxed_in": "r²SCAN+rVV10", "starting_structure": "a calculated one from the Alexandria database"}, "ground_state": {"method": "r²SCAN+rVV10", "program": "dft", "energy_above_hull_meV_per_atom": 13, "magnetic_order": "none"}, "notes_on_the_results": {"notes": ["BoltzTraP2 interpolated the bands from 1826 irreducible k-points. The sums over the Fermi surface are at 300 K, without spin–orbit coupling. The plasma frequency is Drude's, unscreened. All electrons are taken to have one mean free path λ, which isn't calculated. Correlations that make electrons heavier are left out. The figures below failed a check, so they are only a guide, and aren't given as values.", "The plasma frequency is 0.38 eV in the ab plane and 0.03 along c, with a root mean square of 0.31. The root-mean-square velocity is 3.07 × 10⁵ m/s. On their own k-mesh, these sums have 0.010 states per eV and atom at the Fermi level.", "The resistivity times λ is 1100 × 10⁻¹⁶ Ω m² in the ab plane and 86000 along c, with a harmonic mean of 1700. A product of over 999 isn't given as a value, since it is only rough, and the k-mesh's noise can make it far too low.", "With under 0.02 states per eV and atom at the Fermi level the sums are unsure, since the k-meshes may miss or misjudge such small pockets of carriers. The valence and conduction bands overlap by next to nothing, if at all, so the number of carriers depends strongly on the temperature.", "A plasma frequency under 0.2 eV may be mostly the k-mesh's noise.", "The remaining notes are on the crystal's structure and ground state.", "The ground state's bands, in r²SCAN+rVV10, touch or overlap only slightly, and that functional can close a real gap."]}, "run_times": {"this_property": ["r²SCAN+rVV10 single point with band energies (7 atoms, 243 k-points, bands at 60 k-points): 13 s on 4 vCPUs (Intel Xeon).", "r²SCAN+rVV10 single point with band energies, 8 runs (7 atoms, 243 k-points): from 7 s (bands at 320 k-points) to 22 s (bands at 1,826 k-points) on 16 vCPUs, summing to 80 s.", "BoltzTraP2, band interpolation and Boltzmann transport, 5 runs (7 atoms, 4 bands): from 2 s (60 irreducible k-points) to 17 s (1,826 irreducible k-points) on 4 vCPUs (AMD EPYC), summing to 27 s.", "Together these used 24 vCPU-minutes."]}}